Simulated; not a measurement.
{"formula": "BaSr2As4", "space_group": "Fdd2", "property": "Seebeck coefficient against doping and temperature", "of": {"carriers": "electrons"}, "method": {"name": "Boltzmann equation at a constant relaxation time, on r²SCAN's bands with spin–orbit coupling and without rVV10", "program": "The DFT code and BoltzTraP2 26.3.1", "known_error": "In our tests on 18 doped crystals with gaps under 1 eV in r²SCAN, it missed 76 measured coefficients by 24 μV/K in the median, and nine in ten by under 100. Our checks add no k-points between the lines that a note describes, so a value can occasionally be off by several times what they show, above all where many bands cross near an edge, as in a supercell."}, "notes": ["Each mass is that of one parabolic band with as many electrons and the same conductivity or Seebeck coefficient. Those are of the electrons alone, and count the undoped crystal's own among them.", "The values without an axis are for grains of all orientations side by side.", "While one sign of carrier conducts, the coefficient depends on how the relaxation time changes with energy, and not on its length. The second set of values has scattering in proportion to the density of states, which in doped crystals missed measurements by more, nearly always falling short, and sometimes had the wrong sign.", "Doping only moves the Fermi level in the static crystal's bands, which is crude at 10²¹ per cm³. Phonon drag and polarons are left out, and whether the crystal can be so doped or so heated isn't calculated."], "caution": "Some of these results are doubtful; see the notes after them.", "structure": {"cell": {"a": 14.885, "b": 18.065, "c": 6.208}, "sites": [["Ba", "8a", 0, 0, 0], ["Sr", "16b", 0.0024, 0.166, 0.4804], ["As", "16b", 0.0819, 0.3278, 0.5015], ["As", "16b", 0.087, 0.4971, 1.0029]], "relaxed_in": "r²SCAN+rVV10", "starting_structure": "a calculated one, made by putting other elements into a structure from the Materials Project or the Crystallography Open Database and relaxing it with the learned potential PET-OMat"}, "values": {"net_doping_per_cm3": [1e+18, 1e+19, 1e+20, 1e+21], "seebeck_coefficient_microvolt_per_K": {"300 K": [-450, -256, -95, -44], "600 K": [-547, -353, -175, -75], "900 K": [-393, -410, -236, -99]}, "seebeck_coefficient_with_scattering_by_density_of_states_microvolt_per_K": {"300 K": [-401, -209, -55, -1], "600 K": [-484, -288, -106, -3], "900 K": [-443, -337, -151, -18]}, "seebeck_coefficient_by_axis_microvolt_per_K": {"a": {"300 K": [-448, -255, -94, -27], "600 K": [-541, -347, -166, -50], "900 K": [-407, -396, -218, -71]}, "b": {"300 K": [-452, -258, -94, -68], "600 K": [-551, -358, -182, -108], "900 K": [-422, -431, -260, -134]}, "c": {"300 K": [-455, -262, -103, -67], "600 K": [-570, -380, -208, -108], "900 K": [-328, -448, -284, -134]}}, "conductivity_over_relaxation_time_1e18_per_ohm_m_s": {"300 K": [0.053, 0.52, 4.8, 31], "600 K": [0.047, 0.46, 4.3, 29], "900 K": [0.11, 0.41, 3.7, 26]}, "conductivity_over_relaxation_time_by_axis_1e18_per_ohm_m_s": {"a": {"300 K": [0.12, 1.2, 10, 54], "600 K": [0.1, 1.0, 9.1, 49], "900 K": [0.23, 0.84, 7.5, 43]}, "b": {"300 K": [0.02, 0.2, 1.8, 13], "600 K": [0.018, 0.17, 1.6, 13], "900 K": [0.044, 0.16, 1.5, 13]}, "c": {"300 K": [0.022, 0.22, 2.1, 25], "600 K": [0.022, 0.22, 2.1, 24], "900 K": [0.069, 0.23, 2.2, 23]}}, "undoped_seebeck_coefficient_microvolt_per_K": {"600 K": -441, "900 K": -335}, "undoped_seebeck_coefficient_with_scattering_by_density_of_states_microvolt_per_K": {"600 K": -677, "900 K": -454}, "undoped_seebeck_coefficient_by_axis_microvolt_per_K": {"a": {"600 K": -515, "900 K": -362}, "b": {"600 K": -452, "900 K": -369}, "c": {"600 K": -173, "900 K": -228}}, "undoped_conductivity_over_relaxation_time_1e18_per_ohm_m_s": {"600 K": 0.0042, "900 K": 0.095}, "undoped_conductivity_over_relaxation_time_by_axis_1e18_per_ohm_m_s": {"a": {"600 K": 0.0087, "900 K": 0.19}, "b": {"600 K": 0.0016, "900 K": 0.037}, "c": {"600 K": 0.0025, "900 K": 0.06}}, "undoped_carriers_of_each_sign_per_cm3": {"600 K": 7.3e+16, "900 K": 2e+18}, "fermi_level_above_the_conduction_band_bottom_eV": {"300 K": [-0.07, -0.01, 0.1, 0.33], "600 K": [-0.2, -0.08, 0.07, 0.31], "900 K": [-0.29, -0.18, 0.01, 0.29]}, "conductivity_mass_in_electron_masses": {"300 K": [0.53, 0.54, 0.59, 0.92], "600 K": [0.6, 0.61, 0.65, 0.98], "900 K": [0.71, 0.71, 0.76, 1.1]}, "seebeck_mass_in_electron_masses": {"300 K": [0.71, 0.71, 0.73, 1.5], "600 K": [0.77, 0.78, 0.83, 1.3], "900 K": [0.89, 0.89, 0.94, 1.2]}, "highest_power_factor_over_relaxation_time_1e10_W_per_m_K2_s": {"300 K": 6.0, "600 K": 17, "900 K": 28}, "doping_at_that_power_factor_per_cm3": {"300 K": 9e+20, "600 K": 7e+20, "900 K": 6e+20}, "seebeck_coefficient_at_that_power_factor_microvolt_per_K": {"300 K": -46, "600 K": -86, "900 K": -129}, "with_a_coefficient_of_at_least_100_microvolt_per_K": {"highest_power_factor_over_relaxation_time_1e10_W_per_m_K2_s": {"300 K": 4.6, "600 K": 16}, "doping_at_that_power_factor_per_cm3": {"300 K": 5e+19, "600 K": 5e+20}, "seebeck_coefficient_at_that_power_factor_microvolt_per_K": {"300 K": -141, "600 K": -100}}, "gap_of_these_bands_eV": 0.81}, "ground_state": {"method": "r²SCAN+rVV10", "program": "dft", "energy_above_hull_meV_per_atom": 12, "magnetic_order": "none"}, "notes_on_the_results": {"notes": ["The undoped crystal's own electrons and holes change the coefficient by 10 μV/K or more up to 10¹⁹ per cm³ at 900 K, and the second set's often at heavier doping and lower temperature too. Those values hang on the gap, and on giving electrons and holes the same relaxation time. r²SCAN usually makes a gap too narrow. HSE06 gives these bands a gap of 1.11 eV.", "The bands have a gap of 0.81 eV, against a gap of 0.83 eV without spin–orbit coupling.", "Within 0.3 eV of their bottom, the conduction bands have minima at Γ (one valley), at Γ (one valley, 0.21 eV higher), at the zone-boundary point k = (1, 0, 0) (one valley, shared by 2 bands, 0.28 eV higher) and at the zone-boundary point k = (0, 1, 0) (one valley, 0.28 eV higher). Here k is in the reciprocal axes of the conventional cell. Valleys with a barrier of under 15 meV between them count as one. Where two bands cross, the interpolation can make the crossing look like a valley.", "The sums count the calculated bands' states within 1.2 eV of the band edges, with BoltzTraP2's limit on the Fermi function's argument (fd._FD_XMAX) set to 60. For the second set, our script finds the mean squared velocity at each energy in bins of 0.005 meV, on up to eight randomly shifted k-meshes.", "BoltzTraP2 interpolated the bands from 806 k-points that symmetry leaves distinct, and misses further points near the edges by about 1 meV. The crystal's lattice planes lie up to 9.0 Å apart, so each k-point near a band edge was put on a line of 16 across the zone, at right angles to those planes. As a check, the sums were repeated with lines of half as many, and with a Fourier series that is smoother from one line to the next, each time with other random shifts. That changes the given tables of Seebeck coefficients and conductivities by 2% or less, with a coefficient's size taken as at least 86 μV/K and at most 500.", "The undoped values hang on the gap, and the coefficient above all on the assumption that electrons and holes have the same relaxation time. At 600 K they hold only for a perfect crystal, since a real one's defects can outnumber so few carriers. At 300 K so few carriers cross the gap that they aren't given.", "The highest power factor is sought among the dopings of 10¹⁷ to 10²¹ per cm³ that give the coefficient the carriers' own sign, and leave the Fermi level within 0.5 eV of the gap. At 300 and 600 K its coefficient is under 100 μV/K in size, so the carriers' own conduction of heat would leave a poor thermoelectric.", "The remaining notes are on the crystal's structure and ground state.", "At its size, the gap in r²SCAN+rVV10 is typically 20 to 40% too narrow, by our tests, and can be under half the real one."]}, "run_times": {"this_property": ["r²SCAN single point, 2 runs (14 atoms): 13 s (24 k-points) and 37 s (96 k-points) on 4 vCPUs (AMD EPYC).", "r²SCAN single point with band energies, 2 runs (14 atoms, 75 k-points): 11 s (bands at 29 k-points) and 30 s (bands at 89 k-points) on 16 vCPUs (AMD EPYC).", "r²SCAN+SOC single point with band energies, 3 runs (14 atoms, 48 k-points): from 95 s (bands at 27 k-points) to 2.8 min (bands at 133 k-points) on 16 vCPUs, summing to 6.3 min.", "r²SCAN+SOC single point with band energies, 3 runs (14 atoms, 48 k-points): from 5.8 min (bands at 189 k-points) to 9.6 min (bands at 190 k-points) on 16 vCPUs (Intel Xeon), summing to 22 min.", "BoltzTraP2, band interpolation and Boltzmann transport, 3 runs (14 atoms, 22 bands): from 13 s (424 irreducible k-points) to 17 s (806 irreducible k-points) on 4 vCPUs (AMD EPYC), summing to 46 s.", "BoltzTraP2, band interpolation and search for valleys (14 atoms, 22 bands, 244 irreducible k-points): 2 s on 4 vCPUs (Intel Xeon).", "Together these used 7.9 vCPU-hours."]}}